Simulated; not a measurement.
{"formula": "C32H32N6O2", "space_group": "P-1", "property": "Bader charges", "method": {"name": "r²SCAN+rVV10, with Bader's analysis of the density", "program": "our DFT code", "known_error": "In our tests on over 100 crystals, our DFT code's and VASP's mean charges of an element differed by 0.01 e in the median, and by about 0.3 e at most, in perchlorates, where our DFT code's match a calculation with all the electrons."}, "notes": ["Sites are numbered by element in the order of the structure's list, and are given only where an element's atoms differ by 0.05 e or more.", "A Bader charge is not an oxidation state: in a salt it's usually smaller, and in an alloy it also counts how the atoms share the space.", "Our own script averages the atoms' charges, and gives any maximum of the density on a bond between two like atoms of a non-metal or metalloid to those atoms.", "The remaining notes are on the crystal's structure and ground state.", "In a crystal of molecules, the gap in r²SCAN+rVV10 was typically 35 to 45% narrower than by G₀W₀ in our tests."], "caution": "The crystal's structure or ground state is in some doubt; see the notes after the results.", "values": {"mean_charges_e": {"C": 0.22, "H": 0.09, "O": -1.24, "N": -1.24}, "charges_of_unlike_sites_e": {"C1": 0.35, "C2": -0.01, "C3": 0.35, "C4": 0.57, "C5": -0.03, "C6": 0.56, "C7": 0.37, "C8": 0.53, "C9": -0.04, "C10": 0.56, "C11": -0.04, "C12": -0.03, "C13": -0.05, "C14": -0.04, "C15": -0.04, "C16": 0.53, "H1": 0.05, "H2": 0.02, "H3": 0.01, "H4": 0.02, "H5": 0.0, "H6": 0.06, "H7": 0.06, "H8": 0.04, "H9": 0.1, "H10": 0.07, "H11": 0.63, "H12": 0.06, "H13": 0.09, "H14": 0.06, "H15": 0.07, "H16": 0.08, "N1": -1.31, "N2": -1.08, "N3": -1.33}, "mean_basin_volumes_Å3": {"C": 10.0, "H": 6.6, "O": 16.4, "N": 13.8}}, "structure": {"cell": {"a": 8.166, "b": 9.196, "c": 9.521, "alpha": 89.04, "beta": 69.04, "gamma": 80.92}, "sites": [["C", "2i", -0.0372, 0.238, 0.1754], ["C", "2i", -0.0172, 0.1499, 0.4673], ["C", "2i", -0.032, 0.306, 0.4189], ["C", "2i", 0.0895, 0.1679, 1.0271], ["C", "2i", 0.1658, 0.9194, 0.4756], ["C", "2i", 0.1516, 0.0679, 0.4424], ["C", "2i", 0.0948, 0.4485, 0.1986], ["C", "2i", 0.1781, 0.1604, 0.7701], ["C", "2i", 0.2239, 0.0513, 0.0227], ["C", "2i", 0.2567, 0.4904, 0.2182], ["C", "2i", 0.3153, 0.0447, 0.7543], ["C", "2i", 0.3142, 0.6223, 0.1626], ["C", "2i", 0.3383, 0.9886, 0.8841], ["C", "2i", 0.4452, 0.4402, 0.7482], ["C", "2i", 0.4659, 0.6565, 0.1786], ["C", "2i", 0.5125, 0.5677, 0.6952], ["H", "2i", 0.1001, 0.8476, 0.7548], ["H", "2i", -0.0187, 0.5382, 0.2484], ["H", "2i", 0.142, 0.6833, 0.8448], ["H", "2i", 0.036, 0.3711, 0.4692], ["H", "2i", 0.1728, 0.6409, 0.5428], ["H", "2i", 0.1566, 0.2066, 0.6712], ["H", "2i", 0.1176, 0.447, 0.078], ["H", "2i", 0.2969, 0.8574, 0.4575], ["H", "2i", 0.2383, 0.6946, 0.1085], ["H", "2i", 0.2363, 1.0126, 0.1274], ["H", "2i", 0.2895, 0.2273, 0.3516], ["H", "2i", 0.3267, 0.4167, 0.7327], ["H", "2i", 0.4032, 0, 0.644], ["H", "2i", 0.4489, 0.6467, 0.6367], ["H", "2i", 0.4451, 0.8984, 0.8754], ["H", "2i", 0.5147, 0.7576, 0.1358], ["O", "2i", 0.3027, 0.1272, 0.3933], ["N", "2i", 0.0669, 0.222, 0.9031], ["N", "2i", 0.0559, 0.3062, 0.2552], ["N", "2i", 0.3424, 0.3976, 0.2878]], "relaxed_in": "r²SCAN+rVV10", "starting_structure": "a measured one from the Crystallography Open Database"}, "ground_state": {"method": "r²SCAN+rVV10", "program": "our DFT code", "energy_above_hull_meV_per_atom": 197, "magnetic_order": "none"}, "notes_on_the_results": {"notes": ["The remaining notes are on the crystal's structure and ground state.", "The crystal's relaxation moved far from the starting structure.", "Its volume ends 5% smaller than in the measured structure from which it began. The calculation leaves out thermal and zero-point expansion."]}, "run_times": {"this_property": ["Our DFT code, r²SCAN+rVV10 single point with Bader charges (72 atoms, 75 k-points): 62 s on 16 vCPUs (AMD EPYC)."]}}